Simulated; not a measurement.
{"formula": "Hf2Pt4Zn3", "space_group": "C2/m", "property": "optical response and colour of a metal", "method": {"name": "r²SCAN", "program": "dft", "known_error": "In our tests on 21 metals, its reflectance near 633 nm missed the measured one by 4 percentage points in the median, but by 19 to 28 in copper, TiN and AuAl₂, and in an earlier test by 38 in VN."}, "notes": ["The spectrum is that of independent particles, without local fields or spin–orbit coupling. The free electrons' damping isn't calculated, but taken as 0.1 eV. The transitions between bands are smeared by 0.1 eV, and their lifetimes, which would smooth peaks and dips, are left out.", "A reflectance is a flat surface's at normal incidence, and the colour is that of its mirror reflection in daylight. They and ε are means over polarisations. The film is free-standing and has that mean ε, and the sunlight is AM1.5G. The sphere is far smaller than the wavelength, and a value for a range is a mean over photon energy.", "The lowest plasmon is taken as the first energy at which ε₁ rises through zero with an ε₂ under 2, or under 5 if that zero is sharp. The strongest peak of energy loss can lie far higher. Over 8 eV ε₁ often grazes zero, so the plasmon can be many eV wide, and another zero could have counted. Its energy hasn't been tested against measurement."], "values": {"unscreened_plasma_energy_of_free_electrons_eV": 4.09, "least_unscreened_plasma_energy_over_polarisations_eV": 2.83, "polarisation_of_plasmon_and_onset": "in the direction in which the crystal conducts best", "lowest_plasmon_eV": 15.09, "interband_onset_eV": null, "reflectance_percent": {"450 nm": 47, "550 nm": 53, "633 nm": 58, "650 nm": 57}, "permittivity_at_633_nm": {"ε1": 2.4, "ε2": 26}, "interband_ε2": {"0.5 eV": 42, "0.75 eV": 34, "1 eV": 30, "1.25 eV": 26, "1.5 eV": 25, "2 eV": 25, "3 eV": 16, "5 eV": 10}, "colour_CIELAB": {"L*": 78, "a*": 3, "b*": 6, "C*": 7}, "sunlight_absorbed_by_an_opaque_piece_percent": 44, "daylight_through_a_10_nm_film_percent": 22, "width_of_hyperbolic_range_eV": 0.0, "absorption_of_a_small_sphere_in_water_um2_per_um3": {"400 to 700 nm": 14, "700 to 1350 nm": 4.3}, "mean_interband_ε2_from_800_to_2500_nm": 31}, "structure": {"cell": {"a": 8.701, "b": 4.042, "c": 8.46, "beta": 107.51}, "sites": [["Hf", "4i", 0.3171, 0, 0.7759], ["Pt", "4i", 0.0276, 0, 0.3355], ["Pt", "4i", 0.3435, 0, 0.1101], ["Zn", "2a", 0, 0, 0], ["Zn", "4i", 0.3509, 0, 0.4444]], "relaxed_in": "r²SCAN", "starting_structure": "a calculated one from the Alexandria database"}, "ground_state": {"method": "r²SCAN", "program": "dft", "energy_above_hull_meV_per_atom": 52, "magnetic_order": "none"}, "notes_on_the_results": {"notes": ["The free electrons' plasma energy is 4.09 eV (5.1 at 28° from c, 4.0 along b and 2.8 at 45° from a). The plasmon is given for light polarised in the direction in which the crystal conducts best. That polarisation's ε₁ first rises through zero at 2.34 eV, but with an ε₂ of 10 that is too damped to count as a plasmon. The lowest zero that is sharp, or has little loss, is the plasmon at 15.09 eV.", "Up to 8 eV, the mean ε₂ of the transitions between bands has a local peak of 42 at 0.5 eV. For light polarised in the direction in which the crystal conducts best, the ε₂ of the transitions between bands is already over 1 at 0.3 eV, the lowest energy that is looked at, so no onset is given. A clear window, in which it stays under 1 just above the plasmon, is looked for only where the plasmon lies under 5 eV.", "At 633 nm, by axis, ε is −5.6 + 17i at 30° from c, 5.9 + 34i at 48° from a and 7.0 + 28i along b. Depending on the polarisation, the reflectance runs from 56 to 60%, a contrast of 4 points.", "The absorption of a small sphere of it in water has no strong, clear peak between 0.5 and 5 eV, but rises to 45 μm² per μm³ by 5 eV. The sphere's plasmon needs ε₁ near −3.5 and a small ε₂.", "From 0.45 eV to 2.41 eV, ε₁ is negative for one polarisation and positive for another, and that is the widest of several such stretches. But to count as hyperbolic it has to be larger in size than ε₂ in both, and no such range is 0.05 eV wide. Within that stretch it comes nearest at 0.88 eV, where ε is −33 + 42i at 30° from c and 25 + 23i at 47° from a."]}, "run_times": {"this_property": ["r²SCAN single point with independent-particle optics (9 atoms, 480 k-points, 240-point k-mesh for the optics, 155 bands, k·p interpolation between the k-points): 75 s on 16 vCPUs (AMD EPYC)."]}}